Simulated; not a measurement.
{"formula": "AgMo6Se8", "space_group": "R-3", "property": "relaxed structure and formation energy", "method": {"name": "r²SCAN", "program": "dft", "known_error": "On compounds other than oxides and halides in our tests, it missed measured formation enthalpies by 0.06 eV per atom and volumes by 1.6% on average. Its competing phases and elements may have used any of our builds. Put on one zero, their energies agreed within 0.13 meV per atom in nine of ten, but about one magnetic run in fifty ended in another state."}, "notes": ["A learned potential took the relaxation's first steps, and DFT finished it. No distortion of lower symmetry was looked for, except any that an order of spins or orbitals brings, so the crystal may be unstable against one.", "The hull is built from a list of measured and predicted phases of these elements, in the same method. Most of those were relaxed by a learned potential and then loosely by DFT, which in a few left the potential's cell as it was.", "In our tests the cohesive energies of 22 transition metals missed by 0.4 eV per atom on average, and a compound carries its elements' errors in proportion.", "The states at the Fermi level are averaged over about 0.1 eV.", "A label such as Se1 counts that element's sites, in the structure's order.", "The formation energy is relative to fcc Ag, bcc Mo and trigonal Se.", "Our list of phases has no other structure of this formula, so none was compared."], "caution": "Some of these results are doubtful; see the notes after them.", "values": {"formation_energy_eV_per_atom": -0.558, "energy_above_hull_meV_per_atom": 41, "cohesive_energy_eV_per_atom": 4.35, "band_gap_eV": 0.0, "states_at_fermi_level_per_eV_per_atom": 0.68, "unenhanced_sommerfeld_coefficient_mJ_per_K2_per_mol_of_atoms": 1.6, "density_g_per_cm3": 6.93, "volume_Å3_per_atom": 21.0, "magnetic_order": "none", "kind_of_order_is_decided_in_this_method": false, "list_of_orders": [{"order": "parallel spins", "energy_meV_per_magnetic_atom": -0.6}, {"order": "no moments", "energy_meV_per_magnetic_atom": 0}], "dimensions_of_bonding": 3, "is_polar": false, "nearest_neighbours_Å": {"Mo–Se": 2.54, "Ag–Se": 2.55}, "neighbours": {"Ag": "8 Se (2 at 2.55 and 6 at 3.31 Å, the nearest two 180° apart)", "Mo": "5 Se at 2.54 to 2.70 Å and 4 Mo (2 at 2.67 and 2 at 2.71 Å)", "Se1": "3 Mo at 2.54 Å and 1 Ag at 2.55 Å", "Se2": "4 Mo at 2.55 to 2.70 Å and 1 Ag at 3.31 Å"}, "lowest_mixture_of_other_formulas": [{"formula": "MoSe2", "space_group": "R3m", "share_of_atoms": 0.8, "formation_energy_eV_per_atom": -0.749, "structure_is_from": "the Materials Project"}, {"formula": "Mo", "share_of_atoms": 0.133}, {"formula": "Ag", "share_of_atoms": 0.067}], "energy_above_that_mixture_meV_per_atom": 41}, "measured": ["Measured: band gap 0 eV (Chevrel phase, a metal, no gap)."], "structure": {"cell": {"a": 9.807, "c": 11.345}, "sites": [["Ag", "3a", 0, 0, 0], ["Mo", "18f", 0.0151, 0.1645, 0.4017], ["Se", "6c", 0, 0, 0.2244], ["Se", "18f", 0.0118, 0.3785, 0.253]], "relaxed_in": "r²SCAN", "before_relaxation": {"source": "a calculated one from the Materials Project", "space_group": "R-3", "cell": {"a": 9.804, "c": 11.38}, "sites": [["Ag", "3a", 0, 0, 0], ["Mo", "18f", 0.0156, 0.1677, 0.3982], ["Se", "6c", 0, 0, 0.2222], ["Se", "18f", 0.0123, 0.3786, 0.2512]]}}, "notes_on_the_results": {"notes": ["Through its 8 Se, Ag shares edges with 6 Mo, and corners with 18 Mo. Through its 5 Se, Mo shares edges with 1 Ag and 5 Mo, and corners with 3 Ag and 4 Mo (Mo–Se–Mo 127 to 133°).", "The relaxed crystal is itself among the listed phases, one from the Materials Project, and the Materials Project or the COD lists a sample in its space group.", "The magnetic order is undecided, since the lowest states are too close to rank with confidence. One of them has a net moment of 0.6 μB per formula unit, and the values are for another.", "This is the lowest state found from eight collinear starts. The list's distances and energies, per Mo, are from rougher runs with fewer k-points, on the structure relaxed from parallel spins. The differences below zero are too small for those runs to tell, and the lowest had no final run."]}, "run_times": {"relaxation_and_ground_state": ["r²SCAN single point, 3 runs (15 atoms): from 11 s (108 k-points, light settings) to 19 s (32 k-points, spin-polarised) on 4 vCPUs (AMD EPYC), summing to 43 s.", "r²SCAN single point, 9 runs: from 9 s (15 atoms, 275 k-points) to 77 s (15 atoms, 108 k-points, spin-polarised, light settings) on 16 vCPUs, summing to 4.3 min.", "r²SCAN relaxation (15 atoms, 128 k-points, 5 steps): 15 s on 16 vCPUs (AMD EPYC).", "r²SCAN single point with band energies (15 atoms, 160 k-points, bands at 136 k-points): 15 s on 16 vCPUs (AMD EPYC).", "Together these used 80 vCPU-minutes."]}}